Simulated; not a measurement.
{"formula": "Ba2Ni2Si", "space_group": "R-3m", "property": "orbital make-up of the electronic states", "method": {"name": "r²SCAN+rVV10, with Löwdin's projections of the states", "program": "our DFT code", "known_error": "In our tests on 61 crystals, our DFT code and VASP agreed within 0.05 eV on a centre and 1 point on a share nine times in ten, but another choice of orbitals often changes a share by 10 to 60% of itself, and typically moves a centre by 0.1 eV, or by 0.3 for an early metal's d and 0.7 for a metal's p."}, "notes": ["Our DFT code projects the states on free atoms' orbitals, made orthogonal by Löwdin's method, and our own script averages over energy, so counts and shares are approximate.", "A shell's centre is the mean energy of the middle 80% of its filled states, over all its element's atoms, and its marks are the means around their 10% and 90% points. Its count includes its share of the bonds, so a formally empty shell has one too.", "Energies are from the Fermi level, and states are counted down to −12 eV, or −17 for Ba 5p and Si 3p. A shell may have gaps between its marks, so its centre is a mean and needn't be a level. Weight in a distant band can pull a mark far out, and the centre too.", "Densities of states are of both spins, and are converged to about 5%, except beside narrow peaks and in dips. Those at the Fermi level are averaged over about 0.1 eV, so beside a steep edge they take in its tail.", "The rest of the states lies in shells that aren't named, such as most elements' outer s, or in no orbital, as between the atoms. Most metals' empty p shells aren't projected on, so their neighbours' counts and shares take in part of that weight.", "The empty d shell of Ba is projected on for the shares, and not for the counts.", "The d shell of Ba is wide enough to take in part of the neighbours' states, so its weight at the Fermi level can be too high.", "These states are calculated without spin–orbit coupling, which would split Ba 5p.", "The remaining notes are on the crystal's structure and ground state.", "r²SCAN+rVV10 can give a metal moments that are too large, or that the real one lacks, and can choose the wrong order."], "caution": "The crystal's structure or ground state is in some doubt; see the notes after the results.", "values": {"filled_shells": {"Ba 5p": {"electrons_per_atom": 6.0, "centre_eV": -14.22, "lower_mark_eV": -14.6, "upper_mark_eV": -13.9}, "Ni 3d": {"electrons_per_atom": 9.0, "centre_eV": -2.02, "lower_mark_eV": -3.5, "upper_mark_eV": -1.0}, "Si 3p": {"electrons_per_atom": 3.6, "centre_eV": -3.4, "lower_mark_eV": -5.6, "upper_mark_eV": -0.8}}, "states_at_the_fermi_level_per_eV_per_atom": 0.57, "mean_states_per_eV_per_atom_in_ranges_from_the_fermi_level": {"−1.5 to 0 eV": 1.1, "−0.3 to 0 eV": 0.58, "0 to 0.3 eV": 0.75, "0 to 1.5 eV": 0.82}, "shares_at_the_fermi_level_percent": {"Ba 5d": 44, "Ni 3d": 29, "Si 3p": 11, "the rest": 16}, "states_at_the_fermi_level_per_eV_per_atom_of_its_element": {"Ba 5d": 0.63, "Ni 3d": 0.41, "Si 3p": 0.3}}, "structure": {"cell": {"a": 4.054, "c": 27.666}, "sites": [["Ba", "6c", 0, 0, 0.4278], ["Ni", "6c", 0, 0, 0.3184], ["Si", "3a", 0, 0, 0]], "relaxed_in": "r²SCAN+rVV10", "starting_structure": "a calculated one from the Alexandria database"}, "ground_state": {"method": "r²SCAN+rVV10", "program": "our DFT code", "energy_above_hull_meV_per_atom": 21, "magnetic_order": "ferromagnetic", "kind_of_order_is_decided_in_this_method": false}, "notes_on_the_results": {"notes": ["Within 1.5 eV of the Fermi level the density of states, per eV and atom and averaged over about 0.1 eV, is highest (2.56) at −1.25 eV. It stays above half of that from −1.83 to −1.07 eV, which reaches beyond those 1.5 eV. Within 1.5 eV of the Fermi level it is lowest (0.47) at −0.80 eV.", "The remaining notes are on the crystal's structure and ground state.", "The magnetic order is undecided, since a rougher run with opposed spins, which are slight within the atomic spheres, ended near or below parallel spins and wasn't followed up."]}, "run_times": {"this_property": ["Our DFT code, r²SCAN+rVV10 single point with density of states, 4 runs (5 atoms, 10×10×10 k-mesh, 19×19×19 k-mesh for the density of states, spin-polarised): 62 to 83 s each on 16 vCPUs (AMD EPYC), summing to 4.8 min.", "Of these, the runs added for the analysis of the shells (methods run: r²SCAN+rVV10) used 42 vCPU-minutes.", "Of these, the runs added for the analysis of the Fermi level (methods run: r²SCAN+rVV10) used 35 vCPU-minutes.", "A calculation may also rest on runs that weren't added for it."]}}